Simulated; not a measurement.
{"formula": "Mg5Rh4Ag", "space_group": "P4/mmm", "property": "optical response and colour of a metal", "method": {"name": "r²SCAN", "program": "dft", "known_error": "In our tests on 21 metals, its reflectance near 633 nm missed the measured one by 4 percentage points in the median, but by 19 to 28 in copper, TiN and AuAl₂, and in an earlier test by 38 in VN."}, "notes": ["The spectrum is that of independent particles, without local fields or spin–orbit coupling. The free electrons' damping isn't calculated, but taken as 0.1 eV. The transitions between bands are smeared by 0.1 eV, and their lifetimes, which would smooth peaks and dips, are left out.", "A reflectance is a flat surface's at normal incidence, and the colour is that of its mirror reflection in daylight. They and ε are means over polarisations. The film is free-standing and has that mean ε, and the sunlight is AM1.5G. The sphere is far smaller than the wavelength, and a value for a range is a mean over photon energy.", "The lowest plasmon is taken as the first energy at which ε₁ rises through zero with an ε₂ under 2, or under 5 if that zero is sharp. The strongest peak of energy loss can lie far higher. Over 8 eV ε₁ often grazes zero, so the plasmon can be many eV wide, and another zero could have counted. Its energy hasn't been tested against measurement."], "values": {"unscreened_plasma_energy_of_free_electrons_eV": 5.6, "least_unscreened_plasma_energy_over_polarisations_eV": 5.16, "polarisation_of_plasmon_and_onset": "across c", "lowest_plasmon_eV": 14.86, "interband_onset_eV": null, "reflectance_percent": {"450 nm": 57, "550 nm": 63, "633 nm": 66, "650 nm": 66}, "permittivity_at_633_nm": {"ε1": -10, "ε2": 14}, "interband_ε2": {"0.5 eV": 60, "0.75 eV": 35, "1 eV": 29, "1.25 eV": 20, "1.5 eV": 20, "2 eV": 14, "3 eV": 7.2, "5 eV": 4.6}, "plasmonic_quality_−ε1/ε2_at_633_nm": 0.71, "colour_CIELAB": {"L*": 84, "a*": -1, "b*": 6, "C*": 6}, "sunlight_absorbed_by_an_opaque_piece_percent": 31, "daylight_through_a_10_nm_film_percent": 31, "width_of_hyperbolic_range_eV": 0.0, "absorption_of_a_small_sphere_in_water_um2_per_um3": {"400 to 700 nm": 25, "700 to 1350 nm": 4.9}, "mean_interband_ε2_from_800_to_2500_nm": 30}, "structure": {"cell": {"a": 3.14, "c": 15.557}, "sites": [["Mg", "1a", 0, 0, 0], ["Mg", "2g", 0, 0, 0.1942], ["Mg", "2g", 0, 0, 0.3849], ["Rh", "2h", 0.5, 0.5, 0.0974], ["Rh", "2h", 0.5, 0.5, 0.2941], ["Ag", "1d", 0.5, 0.5, 0.5]], "relaxed_in": "r²SCAN", "starting_structure": "a calculated one from the Alexandria database"}, "ground_state": {"method": "r²SCAN", "program": "dft", "energy_above_hull_meV_per_atom": 15, "magnetic_order": "none"}, "notes_on_the_results": {"notes": ["The free electrons' plasma energy is 5.60 eV (5.8 across c and 5.2 along c). The plasmon is given for light polarised across c, where the crystal conducts best. That polarisation's ε₁ first rises through zero at 6.83 eV, but with an ε₂ of 2.5 that is too damped to count as a plasmon. With such a loss a zero counts only if its width is under a fifth of its energy, and this one's width is 4.45 eV. The lowest zero that is sharp, or has little loss, is the plasmon at 14.86 eV.", "Up to 8 eV, the mean ε₂ of the transitions between bands has a local peak of 8.1 at 4.0 eV. For light polarised across c, the ε₂ of the transitions between bands is already over 1 at 0.3 eV, the lowest energy that is looked at, so no onset is given. A clear window, in which it stays under 1 just above the plasmon, is looked for only where the plasmon lies under 5 eV.", "At 633 nm, by axis, ε is −8.1 + 15i across c and −14 + 13i along c. Depending on the polarisation, it reflects 62% across c and 73% along c, a contrast of 11 points.", "The absorption of a small sphere of it in water has no strong, clear peak between 0.5 and 5 eV, but rises to 97 μm² per μm³ by 5 eV. The sphere's plasmon needs ε₁ near −3.5 and a small ε₂.", "From 3.71 eV to 3.90 eV, ε₁ is negative for one polarisation and positive for another. But to count as hyperbolic it has to be larger in size than ε₂ in both, and no such range is 0.05 eV wide. Within that stretch it comes nearest at 3.80 eV, where ε is −1.9 + 5.7i across c and 2.5 + 7.9i along c."]}, "run_times": {"this_property": ["r²SCAN single point with independent-particle optics (10 atoms, 392 k-points, 138 bands, k·p interpolation between the k-points): 1.8 min on 4 vCPUs (AMD EPYC)."]}}